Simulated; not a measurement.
{"formula": "Ti2InN", "space_group": "R-3m", "property": "plasma frequency and Fermi velocity", "method": {"name": "r²SCAN", "program": "The DFT code and BoltzTraP2 26.3.1", "known_error": "In our tests on 28 metals, its plasma frequencies missed the measured ones by 13% in the median and were mostly too high, most of all in the magnets Fe and FeSn, at 1.7 and 2.6 times the measured."}, "notes": ["BoltzTraP2 interpolated the bands from 1008 irreducible k-points. The sums over the Fermi surface are at 300 K, without spin–orbit coupling. The plasma frequency is Drude's, unscreened. All electrons are taken to have one mean free path λ, which isn't calculated. Correlations that make electrons heavier are left out."], "caution": "The crystal's structure or ground state is in some doubt; see the notes after the results.", "values": {"plasma_frequency_eV": 3.37, "rms_fermi_velocity_1e5_m_per_s": 3.22, "resistivity_times_mean_free_path_1e-16_ohm_m2": 16.7, "lowest_plasma_frequency_eV": 3.26, "highest_plasma_frequency_eV": 3.58, "resistivity_times_mean_free_path_along_best_axis_1e-16_ohm_m2": 14.5, "resistivity_times_mean_free_path_along_worst_axis_1e-16_ohm_m2": 18.2}, "structure": {"cell": {"a": 3.066, "c": 21.13}, "sites": [["Ti", "6c", 0, 0, 0.2196], ["In", "3a", 0, 0, 0], ["N", "3b", 0, 0, 0.5]], "relaxed_in": "r²SCAN", "starting_structure": "a calculated one from the Alexandria database"}, "ground_state": {"method": "r²SCAN", "program": "dft", "energy_above_hull_meV_per_atom": 37, "magnetic_order": "none"}, "notes_on_the_results": {"notes": ["The plasma frequency is 3.26 eV in the ab plane and 3.58 along c, with a root mean square of 3.37. On their own k-mesh, these sums have 0.60 states per eV and atom at the Fermi level.", "The resistivity times λ is 18.2 × 10⁻¹⁶ Ω m² in the ab plane and 14.5 along c, with a harmonic mean of 16.7.", "The remaining notes are on the crystal's structure and ground state.", "The crystal lies 37 meV per atom above another structure of this formula, one from the Materials Project in space group P6_3/mmc."]}, "run_times": {"this_property": ["r²SCAN single point with band energies, 4 runs (4 atoms, 800 k-points): from 8 s (bands at 144 k-points) to 11 s (bands at 438 k-points) on 4 vCPUs (AMD EPYC), summing to 39 s.", "r²SCAN single point with band energies (4 atoms, 800 k-points, bands at 1,008 k-points): 11 s on 16 vCPUs (AMD EPYC).", "BoltzTraP2, band interpolation and Boltzmann transport, 3 runs (4 atoms, 4 bands): from 5 s (144 irreducible k-points) to 9 s (1,008 irreducible k-points) on 4 vCPUs (AMD EPYC), summing to 19 s.", "Together these used 6.8 vCPU-minutes."]}}